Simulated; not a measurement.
{"formula": "YMg4Au2", "space_group": "P4_2/mnm", "property": "electric field gradients and quadrupole couplings", "method": {"name": "r²SCAN", "program": "dft", "known_error": "These runs use's own PAW data, which differ from the ground state's."}, "notes": ["The gradients are for atoms at rest. Vzz is the tensor's principal value of largest size. A coupling is the size of eQVzz/h, for the isotope's tabulated quadrupole moment Q (Stone, IAEA, INDC(NDS)-0833, 2021).", "Spin–orbit coupling is left out, which can move the gradients at and beside Au. In our tests it moved some heavy elements' by next to nothing, and Bi's in Bi₂Se₃ by over half."], "caution": "Some of these results are doubtful; see the notes after them.", "structure": {"cell": {"a": 8.566, "c": 4.098}, "sites": [["Y", "2a", 0, 0, 0], ["Mg", "8i", 0.1665, 0.592, 0], ["Au", "4f", 0.3052, 0.3052, 0]], "relaxed_in": "r²SCAN", "starting_structure": "a calculated one from the Alexandria database"}, "values": {"sites": {"Y": {"Vzz_1e21_V_per_m2": 6.62, "asymmetry": 0.05}, "Mg": {"Vzz_1e21_V_per_m2": -1.08, "asymmetry": 0.86, "isotope": "25Mg", "quadrupole_coupling_size_MHz": 5.19, "highest_NQR_line_MHz": 1.41}, "Au": {"Vzz_1e21_V_per_m2": 5.85, "asymmetry": 0.66, "Vzz_axis": "along c", "isotope": "197Au", "quadrupole_coupling_size_MHz": 77.4, "highest_NQR_line_MHz": 41.4}}}, "ground_state": {"method": "r²SCAN", "program": "dft", "energy_above_hull_meV_per_atom": 44, "magnetic_order": "none"}, "notes_on_the_results": {"notes": ["At Au, a coarser mesh of k-points changes the gradient by 10%.", "By Löwdin's projections in the DFT code, Au's d orbitals hold 9.77 electrons, and dxy + dx²−y² − (dxz + dyz)/2 − dz² is 0.00, with z along the axis of Vzz. These counts move charge from anions to cations, so they compare only between sites with like neighbours, and to about 0.03 electron. A positive imbalance makes Vzz more positive, but uneven p orbitals, which aren't counted, often outweigh it.", "The gradient at Au is less sure than the known error says. Those of linear gold(I) were 11 to 38% too small, and those of square-planar gold(III) up to 1.9 mm/s off, most of all where the measured one is near zero.", "At Y and Mg, a coarser mesh of k-points may change the gradient by up to a quarter, or by 0.04 × 10²¹ V/m² where it is small.", "Where the asymmetry is near 1, Vzz's sign and axis say little."]}, "run_times": {"this_property": ["r²SCAN single point with electric field gradients (14 atoms, 648 k-points): 2.2 min on 4 vCPUs (Intel Xeon).", "r²SCAN single point with electric field gradients on a coarser k-mesh as a check (14 atoms, 300 k-points): 58 s on 4 vCPUs (Intel Xeon).", "r²SCAN single point (14 atoms, 300 k-points): 38 s on 4 vCPUs (AMD EPYC).", "Together these used 15 vCPU-minutes."]}}